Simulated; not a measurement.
{"formula": "V3O5F", "space_group": "P-1", "property": "magnetic ground state among collinear orders", "method": {"name": "r²SCAN+U (U = 1 eV on V)", "program": "dft", "known_error": "On oxides and halides with a U in our tests, it told rightly whether a magnet has a net moment or is an antiferromagnet in 158 of 184, missed measured ordered moments by 0.3 μB on average, and gave an order to 10 of 11 that really have none. Its competing phases and elements may have used any of our builds. Put on one zero, their energies agreed within 0.13 meV per atom in nine of ten, but about one magnetic run in fifty ended in another state."}, "notes": ["The moments are spins alone, and a site's is that within a sphere whose radius is about 0.4 of its atom's shortest bond.", "A label such as V1 counts that element's sites, in the structure's order.", "In our tests on oxides, the gap in r²SCAN with a U missed measured ones by 0.5 eV on average, and was about as often too wide as too narrow."], "caution": "Some of these results are doubtful; see the notes after them.", "values": {"magnetic_order": "ferromagnetic", "kind_of_order_is_decided_in_this_method": true, "net_moment_μB_per_formula_unit": 4.0, "magnetisation_T": 0.51, "site_moments_μB": {"V1": 1.48, "V2": 1.39, "V3": 0.87, "V4": 0.93, "O1": -0.08, "O2": -0.07, "O3": -0.08, "O4": -0.03, "O5": -0.05}, "list_of_orders": [{"order": "parallel spins", "energy_meV_per_magnetic_atom": 0}, {"order": "spins opposed in all of the V4–V4 pairs at 2.79 Å, none of the V2–V3 pairs at 3.03 Å, none of the V1–V4 pairs at 3.12 Å, none of the V1–V3 pairs at 3.37 Å, none at 3.49 Å, none of the V3–V4 pairs at 3.54 Å and half of the V2–V4 pairs at 3.55 Å", "energy_meV_per_magnetic_atom": 8.9}, {"order": "spins opposed in half of the V4–V4 pairs at 2.79 Å, half of the V2–V3 pairs at 3.03 Å, half of the V1–V4 pairs at 3.12 Å, none of the V1–V3 pairs at 3.37 Å, none at 3.49 Å, half of the V3–V4 pairs at 3.54 Å and 1/4 of the V2–V4 pairs at 3.55 Å", "energy_meV_per_magnetic_atom": 14.7}]}, "structure": {"cell": {"a": 5.443, "b": 5.449, "c": 6.925, "alpha": 73.6, "beta": 73.73, "gamma": 73.56}, "sites": [["V", "1a", 0, 0, 0], ["V", "1b", 0, 0, 0.5], ["V", "2i", 0.2969, 0.3705, 0.1642], ["V", "2i", 0.3426, 0.3446, 0.6497], ["O", "2i", 0.03, 0.6384, 0.172], ["O", "2i", 0.1096, 0.1078, 0.1987], ["O", "2i", 0.2383, 0.2321, 0.4714], ["O", "2i", 0.3043, 0.6919, 0.501], ["O", "2i", 0.4296, 0.4247, 0.8739], ["F", "2i", 0.3718, 0.9595, 0.8264]], "relaxed_in": "r²SCAN+U (U = 1 eV on V)", "starting_structure": "a calculated one from the Materials Project"}, "ground_state": {"method": "r²SCAN+U", "program": "dft", "energy_above_hull_meV_per_atom": 11}, "notes_on_the_results": {"notes": ["By their coarse meshes of k-points, the list's energies can be several meV off.", "The crystal lies 11 meV per atom above another structure of this formula, one from the Materials Project in space group Pmn2_1.", "This is the lowest state found from 35 collinear starts. The list's distances and energies, per V, are from rougher runs with fewer k-points, on the structure relaxed from parallel spins. With the two compared states relaxed and with the full k-points, the best other state lies 4.5 meV per V higher. The best other state turns over less often than the simplest orders do, as with two layers up and two down, or unevenly, as with one spin in four. Against parallel spins, the lowest of the simplest lies at +21 meV per V with the full k-points. The list leaves out further states, from +17.7 up.", "The electrons with a U may settle in several states, and this is the lowest that a search found in this cell."]}}